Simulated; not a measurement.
{"formula": "Na3Pu2SbSe6", "space_group": "C2/m", "property": "band gap", "method": {"name": "HSE06, without phonons or spin–orbit coupling", "program": "dft", "known_error": "We have no test on such magnets, and in our tests on four magnetic dioxides of actinides HSE06 missed the measured gap by 0.3 eV on average."}, "notes": ["The least direct gap is taken within one spin.", "HSE06's band edges were sought on its k-mesh, at points where the ground state's bands lie at or near their edges, and where its own levels pointed to a narrower gap. So a place that symmetry doesn't fix is usually taken from those bands, and is only rough.", "Spin–orbit coupling, which is left out, splits a partly filled f shell, and may change this gap markedly.", "Coordinates of k are in the reciprocal axes of the conventional cell.", "The remaining notes are on the crystal's structure and ground state.", "A partly filled 5f shell has several states in r²SCAN, and a calculation can end in one that is up to 0.1 eV per atom above the lowest, with another gap and another ranking of the magnetic orders.", "r²SCAN puts the filled 5f levels of plutonium too high and the empty ones too low, so the real gap may be much wider than r²SCAN's.", "r²SCAN+rVV10 can choose the wrong magnetic order, or give one to a crystal that really has none."], "caution": "The crystal's structure or ground state is in some doubt; see the notes after the results.", "values": {"band_gap_eV": 2.31, "gap_type": "indirect", "valence_top_at": "near k = (0, 0.67, 0)", "conduction_bottom_at": "zone-boundary point k = (0, 1, 0)", "least_direct_gap_eV": 2.43, "least_direct_gap_at": "near k = (0, 0.67, 0)", "band_gap_with_spin_orbit_eV": null}, "structure": {"cell": {"a": 7.308, "b": 12.57, "c": 7.236, "beta": 109.55}, "sites": [["Na", "2a", 0, 0, 0], ["Na", "4g", 0, 0.3362, 0], ["Pu", "4h", 0, 0.1673, 0.5], ["Sb", "2d", 0, 0.5, 0.5], ["Se", "4i", 0.2491, 0, 0.7332], ["Se", "8j", 0.2426, 0.3354, 0.7373]], "relaxed_in": "r²SCAN+rVV10", "starting_structure": "a calculated one from the Alexandria database"}, "ground_state": {"method": "r²SCAN+rVV10", "program": "dft", "energy_above_hull_meV_per_atom": 8, "band_gap_eV": 0.68, "band_gap_with_spin_orbit_eV": 0.64, "magnetic_order": "ferromagnetic", "kind_of_order_is_decided_in_this_method": false}, "notes_on_the_results": {"notes": ["At their nearest, the two edges' k-points lie 0.17 Å⁻¹ apart.", "Both edges belong to the majority spin.", "HSE06 was started in more than one way, since it can stay in whichever state of an open shell it begins with.", "The run that is given began from a filling of the orbitals that a search in PBEsol+U had found, with a U on the d or f orbitals in its semilocal first stage alone.", "It ends 1.0 meV per atom below the state that HSE06 reaches from r²SCAN+rVV10's moments alone, on the same structure.", "Its run allowed the orbitals less symmetry than the structure, which wasn't relaxed in that state.", "If they have broken that symmetry, a distortion would probably widen the gap, and an edge may lie at only some of the k-points that the structure makes equivalent.", "Another state of the electrons lies only 1.0 meV per atom above this one in HSE06, and has a gap of about 2.0 eV, so the result hangs on a very small difference in energy.", "HSE06 with spin–orbit coupling isn't set up here for magnets. The change that the coupling makes in r²SCAN+rVV10 would leave a gap of 2.27 eV, but what it does to this partly filled shell there needn't hold in HSE06.", "The remaining notes are on the crystal's structure and ground state.", "The ground state's moments on plutonium are the spins alone, without the orbital moments that spin–orbit coupling brings. The real moments on plutonium, and their order, may be quite different, or they may vanish.", "The magnetic order is undecided, since the lowest states are too close to rank with confidence.", "A run with spin–orbit coupling can settle in several states, so it was started both afresh and from the saved density of a run without the coupling. The start from the density gives the values with the coupling, since it ended 5 meV per Pu atom below the fresh start, which had a gap of 0.53 eV. These starts can't rule out a still lower state. Each run that read the density was on the DFT code, and its time includes a repeat of the run that saved it."]}, "run_times": {"this_property": ["HSE06 single point with band energies, 2 runs (12 atoms, 3×3×3 k-mesh, bands at 8 k-points, spin-polarised): 11 to 16 min each on 16 vCPUs (Intel Xeon).", "PBEsol+U single point, 3 runs (12 atoms, 8 k-points, spin-polarised): 28 s to 2.5 min each on 4 vCPUs (Intel Xeon), summing to 4.0 min.", "PBEsol+U search for the lowest filling of the orbitals (12 atoms, 8 k-points, spin-polarised, light settings): 6.5 min on 4 vCPUs (Intel Xeon).", "Together these used 7.8 vCPU-hours."]}}